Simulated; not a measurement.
{"material": "amorphous SiO₂/largely crystalline HfO₂ with an oxide layer of 75% Dy and 25% Ti", "family": "dipole layers between amorphous silica and largely crystalline hafnia", "design": {"dopant": "Dy", "codopant": "Ti", "share": 25}, "added_cations_1e14_per_cm2": {"Dy": 5.44, "Ti": 1.81}, "method": "Learned potentials made this structure. NEP89 quenched the two films, and PET-MAD relaxed them, and then, with every mass set to 25 u, melted the middle of the stack at 5000 K, held it at 3200 K for 4.5 ps, cooled it to 1400 K in 9 ps and then to 100 K, and relaxed it. r²SCAN in our DFT code at 500 eV (PAW, Γ point, dipole correction) then relaxed it for up to 12 steps, towards 0.12 eV/Å. Atoms tagged 0 stayed where the potentials put them, and those tagged 2 moved as one body. The undoped stacks' and crystalline oxides' values were calculated beforehand in our DFT code, with the same PAW files. A threshold shift is the vacuum step of a blank, which is the same stack with a layer of HfO₂, less this stack's. The learned potential is poor for open 4f shells, so it melted Y in place of Dy, and only the DFT relaxation tells the two apart. There Dy is trivalent, with its 4f electrons held in the core, so their levels are left out of the gap.", "check_against_measurements": "This method missed its check: for six elements, differences between mean shifts were 0.32 V off, where 0.25 was allowed and predicting no change gives 0.44. That supports a large change's direction, and not its size. The other quantities are unchecked. Measured with Dy alone, in other stacks: about −0.25 V from a 1 nm cap, of which an unknown share reached the interface (Van Elshocht et al., Journal of Vacuum Science and Technology B 27, 209, 2009). Measured with Ti alone, in other stacks: about +0.25 V for 1 nm of its oxide (Maeng et al., Applied Physics Letters 96, 082905, 2010).", "limits": "There is no silicon channel, gate metal or fixed charge, and the layer was put at the interface by hand. The potentials have no explicit long-range electrostatics. PET-MAD's energies favour large dipoles more than r²SCAN's do, so it probably exaggerates differences between layers. The slab's free faces can set its gap. The melt's height is fixed by an assumed volume for each oxide, which the added thickness mostly repeats.", "note": "This is one small glass. Its step scatters from glass to glass by 0.6 to 1.2 V, depending on the layer, so only the mean of many is a prediction. A state's shares are as our DFT code divides it among the atoms, and another division would give other shares.", "caution": "Some of these results are doubtful; see the notes after them.", "zero_of_the_shifts": "The blank only adds HfO₂ to HfO₂, which should shift nothing, yet its vacuum step lies 0.26 ± 0.05 V from that of the stack with no layer, for an unknown cause. So the zero of these shifts is unsure by about that much, and those from the blank were mostly more negative than the measured ones. This layer's mean shift is negative from the blank and positive from the stack with no layer, so the calculation doesn't show which way it moves a threshold.", "threshold_shift_of_all_cells_V": {"mean": -0.188, "standard_error": 0.069, "cells": 127, "mean_from_the_stack_with_no_layer": 0.077}, "r2SCAN": {"vacuum_step_hafnia_less_silica_eV": -1.679, "slab_gap_eV": 3.816, "highest_filled_state_shares": {"O": 0.93, "Si": 0.01, "Hf": 0.0, "Dy": 0.05, "Ti": 0.0}, "lowest_empty_state_shares": {"O": 0.18, "Si": 0.0, "Hf": 0.05, "Dy": 0.01, "Ti": 0.77}, "threshold_shift_V": 0.383, "largest_force_left_eV_per_angstrom": 0.11, "dopants": {"Dy": {"effective_coordination_number": 5.35, "oxygen_bond_angstrom": 2.25, "share_of_its_oxygens_on_Si": 0.5, "share_of_its_oxygens_on_Hf": 0.33}, "Ti": {"effective_coordination_number": 4.08, "oxygen_bond_angstrom": 1.846, "share_of_its_oxygens_on_Si": 0.0, "share_of_its_oxygens_on_Hf": 0.62}}, "Si_O_Si_bridges": 42, "oxygens_on_one_Si": 12, "O_O_bonds": 0}, "structure_from_the_learned_potentials": {"cell_angstrom": [10.5, 10.5, 29.0], "elements": "O O Si O O O O Si O O O Si O O O Si O Si Si O O O O O O O Si O Si Si O O O Si O O Si O Si O Si O O O O Si O O Si O Si O O O O Si O O Si O O Si Si O O Si Si O Si Si O O O O Hf O O O O O O O O O Hf Hf O Hf Hf O O Hf O Hf O O O Hf O Hf Hf O O O O O O Hf Hf O O O Hf Hf O O Hf O Hf O O Hf O O O Hf O O O O Hf Hf O Hf O O O Hf O O O O Hf Hf Dy O Dy O O Dy O O Ti O O Dy Dy Ti Dy O O O O O O", "tags": "100010011000011001001011001001101010111110011001111100111000010011110011221211122212221211122112112121212221221112121211222212211112221121112121111111111111111111111", "positions_angstrom": [[6.438, 9.039, 9.768], [10.329, 9.98, 5.341], [3.38, 1.358, 6.044], [6.757, 5.049, 8.238], [0.756, 9.23, 9.781], [6.169, 8.656, 5.541], [4.841, 9.188, 7.723], [3.774, 8.737, 11.806], [2.807, 9.834, 15.582], [3.032, 5.545, 5.116], [8.821, 7.913, 5.417], [7.364, 7.682, 6.084], [7.902, 3.769, 6.269], [8.492, 7.45, 10.123], [3.62, 4.574, 11.698], [0.332, 0.782, 6.16], [10.494, 8.426, 7.449], [4.274, 2.067, 9.007], [10.331, 9.633, 8.539], [9.469, 2.91, 8.265], [9.552, 4.178, 10.835], [4.723, 3.605, 8.865], [5.421, 5.754, 10.236], [5.365, 0.876, 9.232], [10.488, 4.592, 6.561], [1.016, 7.548, 5.15], [10.281, 3.428, 9.587], [3.54, 8.05, 5.778], [9.413, 3.357, 6.705], [4.82, 5.729, 11.732], [10.045, 1.851, 12.826], [0.295, 0.471, 7.763], [0.393, 2.071, 10.236], [10.304, 8.426, 5.819], [4.508, 7.298, 11.957], [1.853, 0.997, 5.724], [0.921, 9.15, 11.381], [5.835, 5.385, 12.925], [3.392, 2.949, 11.752], [8.418, 3.805, 13.335], [0.682, 1.644, 11.771], [9.912, 2.078, 5.837], [6.963, 6.157, 5.781], [6.661, 3.462, 10.591], [0.874, 4.52, 9.034], [3.625, 4.202, 5.882], [1.872, 6.428, 7.282], [2.207, 8.312, 11.858], [7.782, 8.49, 9.106], [3.992, 9.423, 10.346], [5.983, 4.418, 9.508], [1.25, 0.148, 11.876], [3.558, 1.579, 7.651], [3.666, 2.724, 5.193], [3.374, 2.126, 10.364], [5.119, 9.767, 9.226], [1.869, 2.693, 12.302], [4.324, 0.111, 5.577], [2.386, 6.914, 5.798], [5.187, 4.408, 6.25], [7.48, 7.823, 7.684], [8.692, 7.685, 11.714], [4.714, 9.126, 6.122], [2.556, 3.998, 7.106], [10.118, 8.441, 12.03], [9.422, 4.627, 12.388], [5.971, 9.036, 17.153], [0.283, 4.894, 13.252], [6.7, 4.818, 6.627], [1.29, 4.928, 7.517], [8.874, 6.206, 12.404], [8.781, 9.766, 8.958], [6.348, 5.725, 23.82], [1.098, 8.479, 22.059], [4.404, 5.772, 16.322], [1.09, 5.751, 21.868], [9.883, 4.6, 20.199], [4.665, 9.613, 18.061], [1.261, 7.59, 14.683], [4.602, 8.48, 22.047], [4.601, 0.505, 21.862], [6.349, 0.474, 23.815], [9.527, 1.652, 19.009], [2.846, 5.726, 23.814], [9.851, 9.598, 22.357], [8.097, 1.762, 23.452], [4.37, 4.442, 18.032], [8.097, 7.01, 23.449], [0.779, 0.556, 19.453], [1.187, 4.222, 18.023], [3.014, 4.445, 15.78], [4.598, 1.763, 23.446], [4.597, 3.229, 22.057], [4.675, 0.465, 19.667], [6.677, 1.53, 14.08], [9.848, 8.163, 23.884], [8.129, 6.897, 18.613], [7.975, 0.206, 19.419], [6.346, 8.166, 23.871], [4.54, 5.414, 19.786], [4.598, 7.015, 23.441], [6.353, 9.86, 20.298], [6.346, 2.916, 23.881], [6.33, 4.64, 20.231], [1.094, 3.226, 22.056], [9.845, 5.721, 23.82], [8.104, 8.475, 22.059], [9.873, 3.232, 17.42], [9.843, 4.345, 22.349], [9.845, 2.914, 23.877], [6.244, 4.795, 16.238], [1.317, 7.222, 19.179], [8.116, 5.423, 19.797], [2.845, 4.347, 22.349], [1.315, 9.805, 17.952], [2.851, 8.165, 23.87], [2.954, 2.88, 17.334], [9.851, 0.473, 23.828], [1.142, 5.385, 19.64], [4.182, 7.214, 19.382], [2.846, 2.915, 23.876], [2.851, 9.598, 22.345], [8.104, 0.5, 21.871], [4.599, 5.75, 21.864], [2.47, 1.822, 15.554], [1.096, 1.762, 23.448], [2.852, 0.474, 23.813], [6.384, 1.649, 19.036], [5.776, 9.492, 15.592], [3.037, 7.31, 16.85], [6.458, 2.93, 17.409], [6.348, 4.347, 22.351], [8.094, 3.222, 22.057], [1.095, 7.012, 23.448], [9.799, 9.866, 20.118], [8.089, 2.217, 16.638], [8.095, 5.75, 21.867], [2.779, 8.41, 18.589], [2.828, 4.546, 20.277], [2.858, 9.849, 20.14], [1.094, 0.503, 21.867], [1.101, 1.758, 17.682], [6.355, 9.598, 22.346], [7.727, 6.107, 16.785], [1.558, 3.521, 14.394], [7.332, 9.677, 17.816], [9.937, 6.545, 14.553], [4.232, 6.894, 14.653], [5.904, 7.367, 17.051], [4.658, 0.796, 14.677], [4.833, 2.138, 16.586], [8.027, 4.23, 18.18], [1.333, 0.37, 16.256], [4.328, 2.362, 12.919], [7.921, 7.185, 15.127], [6.124, 7.881, 13.91], [8.82, 1.61, 14.588], [2.842, 8.08, 15.131], [6.437, 3.253, 12.722], [10.39, 2.928, 15.569], [4.315, 9.488, 13.139], [3.385, 1.835, 19.026], [7.532, 8.465, 12.442], [9.542, 5.35, 16.356], [10.37, 0.112, 15.408]]}, "structure_after_r2SCAN": {"cell_angstrom": [10.5, 10.5, 29.0], "elements": "O O Si O O O O Si O O O Si O O O Si O Si Si O O O O O O O Si O Si Si O O O Si O O Si O Si O Si O O O O Si O O Si O Si O O O O Si O O Si O O Si Si O O Si Si O Si Si O O O O Hf O O O O O O O O O Hf Hf O Hf Hf O O Hf O Hf O O O Hf O Hf Hf O O O O O O Hf Hf O O O Hf Hf O O Hf O Hf O O Hf O O O Hf O O O O Hf Hf O Hf O O O Hf O O O O Hf Hf Dy O Dy O O Dy O O Ti O O Dy Dy Ti Dy O O O O O O", "tags": "100010011000011001001011001001101010111110011001111100111000010011110011221211122212221211122112112121212221221112121211222212211112221121112121111111111111111111111", "positions_angstrom": [[6.425, 9.065, 9.759], [10.329, 9.98, 5.341], [3.38, 1.358, 6.044], [6.757, 5.049, 8.238], [0.725, 9.234, 9.802], [6.169, 8.656, 5.541], [4.841, 9.188, 7.723], [3.702, 8.764, 11.785], [2.655, 9.92, 15.528], [3.032, 5.545, 5.116], [8.821, 7.913, 5.417], [7.364, 7.682, 6.084], [7.902, 3.769, 6.269], [8.454, 7.464, 10.109], [3.543, 4.603, 11.673], [0.332, 0.782, 6.16], [10.494, 8.426, 7.449], [4.252, 2.077, 9.01], [10.331, 9.633, 8.539], [9.469, 2.91, 8.265], [9.51, 4.21, 10.819], [4.723, 3.605, 8.865], [5.365, 5.771, 10.221], [5.333, 0.885, 9.261], [10.488, 4.592, 6.561], [1.016, 7.548, 5.15], [10.256, 3.448, 9.585], [3.54, 8.05, 5.778], [9.413, 3.357, 6.705], [4.748, 5.761, 11.71], [9.957, 1.912, 12.821], [0.295, 0.471, 7.763], [0.339, 2.08, 10.236], [10.304, 8.426, 5.819], [4.432, 7.327, 11.942], [1.853, 0.997, 5.724], [0.837, 9.164, 11.404], [5.74, 5.42, 12.922], [3.3, 2.982, 11.731], [8.318, 3.834, 13.316], [0.59, 1.671, 11.773], [9.912, 2.078, 5.837], [6.963, 6.157, 5.781], [6.639, 3.506, 10.609], [0.867, 4.523, 9.035], [3.625, 4.202, 5.882], [1.872, 6.428, 7.282], [2.134, 8.348, 11.881], [7.765, 8.515, 9.091], [3.946, 9.422, 10.321], [5.965, 4.44, 9.508], [1.134, 0.167, 11.908], [3.558, 1.579, 7.651], [3.666, 2.724, 5.193], [3.317, 2.154, 10.348], [5.096, 9.775, 9.224], [1.78, 2.725, 12.285], [4.324, 0.111, 5.577], [2.386, 6.914, 5.798], [5.187, 4.408, 6.25], [7.48, 7.823, 7.684], [8.599, 7.705, 11.7], [4.714, 9.126, 6.122], [2.556, 3.998, 7.106], [10.031, 8.45, 12.043], [9.32, 4.66, 12.365], [5.792, 9.105, 17.123], [0.165, 4.959, 13.241], [6.7, 4.818, 6.627], [1.29, 4.928, 7.517], [8.741, 6.225, 12.392], [8.775, 9.778, 8.942], [6.137, 5.827, 23.799], [0.886, 8.581, 22.038], [4.239, 5.853, 16.288], [0.878, 5.854, 21.847], [9.68, 4.694, 20.188], [4.49, 9.694, 18.025], [1.111, 7.659, 14.686], [4.39, 8.583, 22.027], [4.389, 0.608, 21.842], [6.137, 0.577, 23.794], [9.348, 1.711, 18.958], [2.634, 5.829, 23.793], [9.639, 9.701, 22.336], [7.885, 1.864, 23.431], [4.18, 4.542, 18.006], [7.885, 7.113, 23.429], [0.597, 0.606, 19.422], [1.001, 4.305, 18.012], [2.85, 4.519, 15.749], [4.386, 1.866, 23.425], [4.385, 3.332, 22.036], [4.495, 0.54, 19.638], [6.548, 1.586, 14.095], [9.636, 8.266, 23.863], [7.959, 6.969, 18.595], [7.784, 0.28, 19.377], [6.134, 8.268, 23.85], [4.329, 5.494, 19.768], [4.386, 7.118, 23.42], [6.162, 9.945, 20.275], [6.134, 3.018, 23.86], [6.121, 4.73, 20.209], [0.882, 3.329, 22.036], [9.634, 5.824, 23.799], [7.892, 8.578, 22.038], [9.707, 3.308, 17.393], [9.632, 4.448, 22.329], [9.633, 3.016, 23.856], [6.082, 4.873, 16.22], [1.148, 7.293, 19.122], [7.913, 5.506, 19.775], [2.633, 4.449, 22.329], [1.133, 9.867, 17.914], [2.64, 8.268, 23.85], [2.794, 2.961, 17.306], [9.64, 0.576, 23.808], [0.936, 5.47, 19.618], [4.003, 7.296, 19.357], [2.634, 3.017, 23.856], [2.639, 9.7, 22.325], [7.892, 0.602, 21.851], [4.388, 5.853, 21.843], [2.316, 1.89, 15.544], [0.885, 1.864, 23.428], [2.641, 0.576, 23.792], [6.209, 1.714, 18.992], [5.598, 9.548, 15.562], [2.912, 7.418, 16.802], [6.303, 3.012, 17.374], [6.136, 4.449, 22.33], [7.883, 3.325, 22.036], [0.883, 7.115, 23.427], [9.601, 9.947, 20.101], [7.932, 2.311, 16.599], [7.884, 5.852, 21.847], [2.607, 8.476, 18.542], [2.615, 4.633, 20.257], [2.655, 9.936, 20.101], [0.882, 0.606, 21.847], [0.952, 1.826, 17.673], [6.143, 9.701, 22.325], [7.557, 6.192, 16.762], [1.432, 3.565, 14.365], [7.153, 9.749, 17.777], [9.786, 6.599, 14.536], [4.092, 6.95, 14.616], [5.74, 7.438, 17.034], [4.529, 0.866, 14.661], [4.679, 2.234, 16.54], [7.851, 4.308, 18.166], [1.187, 0.438, 16.237], [4.218, 2.395, 12.91], [7.77, 7.267, 15.108], [5.998, 7.956, 13.891], [8.698, 1.685, 14.569], [2.707, 8.165, 15.068], [6.328, 3.295, 12.724], [10.258, 3.014, 15.555], [4.234, 9.531, 13.11], [3.255, 1.944, 18.995], [7.431, 8.484, 12.413], [9.368, 5.422, 16.325], [10.21, 0.199, 15.404]]}, "notes_on_the_results": {"known_limit": "Where our DFT code holds a lanthanide's 4f shell in the core, it uses pslibrary's PAW files with an added f projector. That projector was set by agreement with VASP, so a repeat in VASP isn't wholly independent. "}, "run_times": ["melt and quench of 2 cells with the learned potential PET-MAD, 64 runs (165 atoms): 1,990 to 5,839 s each on 4 vCPUs (AMD EPYC, Intel Xeon).", "r²SCAN relaxation in our DFT code, 128 runs (165 atoms): 114 to 1,464 s each on 16 vCPUs (AMD EPYC, Intel Xeon).", "HSE06 single point in our DFT code, 4 runs (165 atoms): 517 to 882 s each on 16 vCPUs (AMD EPYC)."]}